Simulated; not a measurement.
{"film": "amorphous In–Ga oxide (In:Ga = 2:1)", "defect": "one added H", "method": "Plane-wave PAW DFT in VASP 6.6.1, with the potentials In_d, Ga_d_GW, Zn, O and H, at 450 eV, in a periodic amorphous cell of about 72 metal atoms, made self-consistent at the one k-point (¼, ¼, ¼). Each run begins with a rough one in PBEsol, which in a charged cell gives a BRMIX warning, as it starts from neutral atoms. Every run is a single point at a structure that r²SCAN relaxed in our DFT code, in a cell that a learned potential had quenched. A defect's structure is a minimum from a search about one site. It needn't be the lowest there, nor its charge the stable one. The cell has one defect for about 100 O, and a uniform background cancels any charge. Its O are matched to the perfect film's by the least movement, which also names any vacant site, and a distance from the defect is from the nearest of that site and its H. The O K edge is the absorption of X-rays by one O's 1s electron, in the dipole approximation, as the mean of three polarisations. The cell is made self-consistent, without spin, with a whole 1s electron or half of one taken from that O and from the cell, in the meta-GGA r²SCAN or LAK. With that density held, the empty levels are found at four special k-points. A line's energy is its level, plus the cost in total energy of the whole hole in the same functional, plus one constant for each method, which puts crystalline ZnO's highest peak at 537.6 eV, the median of seven published spectra, which span 1.1 eV. Lines are Gaussians, 1 eV wide at half height, and there are no vibrations or excitations of a second electron. Everything is for 528 to 548 eV. The edge is where the cross-section first reaches 0.25 Mb, the mean energy is weighted by it, and a peak is a maximum that stands out by 3% of the highest. An initial-state shift is the depth of r²SCAN's 1s level with no hole, less the mean in the perfect cell. For that, the levels of the half of the atoms that lie furthest from the defect are aligned with the perfect cell's. The O is the hydroxyl's, or at a vacancy the one within 4 Å whose level the vacancy changes most, up or down. It's compared with the O at the same site of the perfect film. A film's spectrum would be the mean over all its O. The initial-state shifts aren't corrected for the charged defect's periodic images or background. In, Ga and Zn count as bonded to O within 2.65, 2.35 and 2.5 Å, and to H within 2.45, 2.2 and 2.25, and H to O within 1.3.", "film's_making": "The film is modelled by 8 cubic, periodic and stoichiometric cells of 180 atoms, with no surface and no hydrogen of their own. A learned potential cooled each from a melt, at 10 K/ps from 1,900 to 700 K, at no pressure. r²SCAN relaxed the cells to zero pressure, though a cube keeps a shear stress of about 1 GPa, and aged them: it put a vacancy (neutral, and +2) or a proton at each O, or a hydride beside each metal atom, relaxed, undid that and relaxed again, and kept any form that was over 0.04 eV lower with no O–O or metal–metal bond. A wider search can still find lower ones. A sputtered or ALD film isn't made so, and its structure may differ.", "known_errors": "At three sites in r²SCAN with a whole hole, a 3×3×3 mesh in place of the four k-points changed the cross-section by 1% on average, and moved the edge and peaks by at most 0.1 eV, though a faint peak can come or go. No larger cell was tried, and no second code has repeated a spectrum.", "lab_check": "Six measured peaks of crystalline β-Ga₂O₃, In₂O₃ and Mg(OH)₂ were compared with our nearest ones. On the scale that we had fixed beforehand, from the highest peaks of ZnO and MgO, r²SCAN's with a whole hole were 1.0 eV off on average, or 30% of the peaks' spacing, which misses our bar of 15%. That matched different peaks of MgO, so after seeing the spectra we set the scale here on ZnO alone. On it the miss is 0.5 eV (15%) with a whole hole in either functional, which is no fresh test. Half a hole does as well on the oxides, but gives no separate first peak in the hydroxide. The heights weren't checked, and we found no measured spectrum of a film like these or of a defect.", "series": "O K edges: added H atoms in amorphous In–Ga oxide (In:Ga = 2:1)", "cell": {"name": "cell 5, site 160", "atoms_with_no_defect": "In48 Ga24 O108", "side_Å": 13.2, "film's_density_g/cm³": 6.44}, "charge": "+1", "hydrogen_is": "a hydroxyl", "atoms_within_4_Å_of_the_defect_or_described_below,_by_their_numbers_in_this_cell,_xyz_in_Å": "H 180: 0.00 0.00 0.00; O 157: -0.83 -0.52 0.08; O 115: 1.18 1.39 0.03; Ga 57: -0.84 -1.25 1.87; O 80: 1.03 -1.32 1.90; In 26: -2.29 0.66 -1.09; Ga 49: -0.01 2.79 0.50; Ga 61: 2.18 1.01 -1.54; O 73: -1.70 2.28 0.22; O 110: 2.02 -0.73 -2.14; In 24: 2.52 0.23 1.70; Ga 64: -1.49 -2.55 -0.89; O 135: -1.64 0.60 2.67; O 173: -2.30 -1.29 -1.98; O 121: -1.13 1.84 -2.60; O 160: 0.15 -3.04 -1.54; O 118: -1.78 -2.76 0.93; O 102: 3.79 -0.63 0.20; O 74: 0.23 3.20 2.31", "O": "atom 157", "is": "a hydroxyl's O", "neighbours_(and_how_many_O_each_metal_has)": "Ga at 1.93 Å (5 O), In at 2.21 Å (6 O), Ga at 2.34 Å (5 O); H at 0.983 Å", "from_the_defect_Å": 0.98, "in_the_perfect_film": "Ga at 1.80 Å (4 O), Ga at 1.92 Å (5 O), In at 2.16 Å (6 O)", "moved_from_there_Å": 0.72, "initial-state_shift_in_r²SCAN_eV": 0.69, "of_which_the_change_from_the_perfect_film_eV": 1.03, "absorption_in_the_perfect_film": {"cross-section_in_Mb_at_every_0.5_eV_from_528_eV": {"r²SCAN, whole hole": "0.00 0.00 0.00 0.00 0.00 0.01 0.04 0.11 0.20 0.34 0.58 0.78 0.91 0.97 0.89 0.84 0.86 0.71 0.58 0.58 0.62 0.67 0.70 0.74 0.79 0.80 0.70 0.54 0.44 0.39 0.34 0.32 0.32 0.33 0.36 0.37 0.36 0.36 0.36 0.34 0.34", "r²SCAN, half a hole": "0.00 0.00 0.00 0.00 0.01 0.03 0.07 0.12 0.18 0.30 0.44 0.56 0.79 1.02 1.03 0.97 0.90 0.77 0.71 0.71 0.72 0.75 0.77 0.86 1.01 1.04 0.89 0.75 0.65 0.52 0.45 0.40 0.39 0.41 0.42 0.43 0.42 0.43 0.40 0.38 0.40", "LAK, whole hole": "0.00 0.00 0.00 0.00 0.00 0.01 0.04 0.12 0.22 0.36 0.61 0.81 0.91 0.94 0.88 0.89 0.86 0.66 0.54 0.55 0.58 0.62 0.66 0.69 0.72 0.72 0.66 0.53 0.44 0.38 0.34 0.32 0.32 0.34 0.35 0.36 0.35 0.35 0.36 0.34 0.33"}, "peaks_in_eV_(and_Mb)": {"r²SCAN, whole hole": "534.4 (0.97), 540.3 (0.80), 545.4 (0.37)", "r²SCAN, half a hole": "534.7 (1.05), 540.3 (1.06), 546.4 (0.43)", "LAK, whole hole": "534.3 (0.94), 535.7 (0.90), 540.2 (0.73), 546.9 (0.36)"}, "edge_eV": {"r²SCAN, whole hole": 532.2, "r²SCAN, half a hole": 532.34, "LAK, whole hole": 532.13}, "mean_energy_eV": {"r²SCAN, whole hole": 538.78, "r²SCAN, half a hole": 539.15, "LAK, whole hole": 538.72}}, "absorption_with_the_defect": {"cross-section_in_Mb_at_every_0.5_eV_from_528_eV": {"r²SCAN, whole hole": "0.00 0.00 0.00 0.00 0.00 0.00 0.00 0.00 0.01 0.04 0.10 0.20 0.34 0.56 0.73 0.83 0.91 0.94 1.06 1.08 0.89 0.94 1.13 1.17 1.07 0.92 0.74 0.64 0.63 0.59 0.54 0.50 0.42 0.39 0.39 0.36 0.32 0.30 0.30 0.29 0.28", "r²SCAN, half a hole": "0.00 0.00 0.00 0.00 0.00 0.00 0.00 0.01 0.03 0.07 0.12 0.19 0.30 0.44 0.57 0.77 0.82 0.66 0.60 0.69 0.71 0.77 0.90 1.14 1.44 1.57 1.36 1.08 0.90 0.79 0.75 0.68 0.61 0.59 0.54 0.46 0.40 0.38 0.37 0.35 0.34", "LAK, whole hole": "0.00 0.00 0.00 0.00 0.00 0.00 0.00 0.00 0.01 0.04 0.10 0.19 0.32 0.53 0.72 0.84 0.95 1.02 1.12 1.07 0.83 0.88 1.09 1.11 0.99 0.86 0.72 0.61 0.59 0.58 0.53 0.49 0.45 0.40 0.39 0.36 0.32 0.30 0.29 0.29 0.28"}, "peaks_in_eV_(and_Mb)": {"r²SCAN, whole hole": "537.3 (1.11), 539.4 (1.18)", "r²SCAN, half a hole": "535.8 (0.83), 540.4 (1.58)", "LAK, whole hole": "537.2 (1.14), 539.3 (1.13)"}, "edge_eV": {"r²SCAN, whole hole": 533.7, "r²SCAN, half a hole": 533.81, "LAK, whole hole": 533.75}, "mean_energy_eV": {"r²SCAN, whole hole": 539.6, "r²SCAN, half a hole": 540.35, "LAK, whole hole": 539.6}}, "change_from_the_perfect_film_eV": {"edge": {"r²SCAN, whole hole": 1.5, "r²SCAN, half a hole": 1.48, "LAK, whole hole": 1.62}, "mean energy": {"r²SCAN, whole hole": 0.83, "r²SCAN, half a hole": 1.2, "LAK, whole hole": 0.88}}, "run_times": ["r²SCAN ground state, with core levels and field gradients, in VASP, 2 runs (180 to 181 atoms): 672 to 953 s each on 16 vCPUs (AMD EPYC, Intel Xeon).", "r²SCAN single point with a core hole, and its absorption at that density, in VASP, 2 runs (180 to 181 atoms): 2,398 to 3,283 s each on 16 vCPUs (AMD EPYC).", "r²SCAN single point with half a core hole, and its absorption at that density, in VASP, 2 runs (180 to 181 atoms): 3,014 to 3,636 s each on 16 vCPUs (AMD EPYC).", "LAK single point with a core hole, and its absorption at that density, in VASP, 2 runs (180 to 181 atoms): 1,686 to 3,580 s each on 16 vCPUs (AMD EPYC).", "LAK ground state, with core levels and field gradients, in VASP, 2 runs (180 to 181 atoms): 759 to 1,125 s each on 16 vCPUs (AMD EPYC)."]}